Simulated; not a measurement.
{"formula": "GdWN3", "space_group": "P2_1/m", "property": "magnetic ground state among collinear orders", "method": {"name": "r²SCAN", "program": "dft", "known_error": "On compounds whose moments are Gd's in our tests, it told rightly whether a magnet has a net moment or is an antiferromagnet in 74 of 88, and gave a net moment to 14 of the 68 antiferromagnets. Its competing phases and elements may have used any of our builds. Put on one zero, their energies agreed within 0.13 meV per atom in nine of ten, but about one magnetic run in fifty ended in another state."}, "notes": ["The moments are spins alone, and a site's is that within a sphere whose radius is about 0.4 of its atom's shortest bond.", "The values with spin–orbit coupling rest on a further run, with no atom moved and the spins started along c. All the others leave it out.", "The gap in r²SCAN is typically 20 to 30% too narrow, by our tests."], "caution": "Some of these results are doubtful; see the notes after them.", "structure": {"cell": {"a": 5.642, "b": 3.718, "c": 8.023, "beta": 109.98}, "sites": [["Gd", "2e", 0.2248, 0.25, 0.183], ["W", "2e", 0.1557, 0.25, 0.6725], ["N", "2e", 0.0703, 0.25, 0.8762], ["N", "2e", 0.4917, 0.25, 0.7332], ["N", "2e", 0.9849, 0.25, 0.3905]], "relaxed_in": "r²SCAN", "starting_structure": "a calculated one from the Open Quantum Materials Database"}, "values": {"magnetic_order": "antiferromagnetic", "kind_of_order_is_decided_in_this_method": true, "net_moment_μB_per_formula_unit": 0.0, "site_moments_μB": {"Gd": [6.85, -6.85]}, "with_spin_orbit": {"sizes_of_spin_moments_μB": {"Gd": 6.83}}, "without_it_on_the_same_k_points": {"sizes_of_spin_moments_μB": {"Gd": 6.85}}, "list_of_orders": [{"order": "the ground state's order (spins opposed in half of the Gd–Gd pairs at 3.66 Å, half at 5.31 Å and none at 5.64 Å)", "energy_meV_per_magnetic_atom": -3.0}, {"order": "spins opposed in half of the Gd–Gd pairs at 3.66 Å, half at 5.31 Å and all at 5.64 Å", "energy_meV_per_magnetic_atom": -2.9}, {"order": "spins opposed in all of the Gd–Gd pairs at 3.66 Å, none at 5.31 Å and all at 5.64 Å", "energy_meV_per_magnetic_atom": -2.1}, {"order": "spins opposed in all of the Gd–Gd pairs at 3.66 Å, all at 5.31 Å and all at 5.64 Å", "energy_meV_per_magnetic_atom": -2.1}, {"order": "parallel spins", "energy_meV_per_magnetic_atom": 0}]}, "ground_state": {"method": "r²SCAN", "program": "dft", "energy_above_hull_meV_per_atom": 8}, "notes_on_the_results": {"notes": ["By their coarse meshes of k-points, the list's energies can be several meV off.", "The crystal lies 8 meV per atom above another structure of this formula, one built by analogy with a form of YWN₃, in space group C2/c.", "Spins are opposed in half of the Gd–Gd pairs at 3.66 Å and in all at 3.72 Å. The spins form (010) layers 1.9 Å apart, two up and two down.", "This is the lowest state found from ten collinear starts. The list's distances and energies, per Gd, are from rougher runs with fewer k-points, on the structure relaxed from parallel spins. With the full k-points, and relaxed only where that promised a gain, this state lies 3.0 meV per Gd below parallel spins. Relaxing this order promised next to no gain, so its structure is the one to which the parallel start relaxed. The list leaves out further states, from −2.0 up."]}}